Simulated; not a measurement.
{"formula": "C17H10F4N2", "space_group": "P-1", "property": "band gap", "method": {"name": "HSE06, without phonons or spin–orbit coupling, but for the values that name the coupling", "program": "dft", "known_error": ""}, "notes": ["Coordinates of k are in the reciprocal axes of the conventional cell."], "structure": {"cell": {"a": 8.512, "b": 8.723, "c": 8.984, "alpha": 89.19, "beta": 89.87, "gamma": 111.05}, "sites": [["C", "2i", 0.009, 0.4585, 0.227], ["C", "2i", 0.1049, 0.7871, 0.9343], ["C", "2i", 0.1088, 0.6721, 0.3884], ["C", "2i", 0.1143, 0.6439, 0.8721], ["C", "2i", 0.1401, 0.8058, 0.4822], ["C", "2i", 0.1609, 0.3729, 0.7563], ["C", "2i", 0.1604, 0.4562, 0.2774], ["C", "2i", 0.1879, 0.2201, 0.7033], ["C", "2i", 0.2235, 0.5885, 0.3783], ["C", "2i", 0.2315, 0.8764, 0.0282], ["C", "2i", 0.2491, 0.3443, 0.2336], ["C", "2i", 0.2539, 0.5985, 0.9069], ["C", "2i", 0.2884, 0.8561, 0.5625], ["C", "2i", 0.3729, 0.6433, 0.4599], ["C", "2i", 0.3665, 0.831, 0.0678], ["C", "2i", 0.3774, 0.6913, 0.0054], ["C", "2i", 0.4047, 0.7768, 0.5512], ["H", "2i", 0.0042, 0.8308, 0.9088], ["H", "2i", 0.0541, 0.8699, 0.4962], ["H", "2i", 0.1868, 0.2191, 0.2769], ["H", "2i", 0.2575, 0.337, 0.1127], ["H", "2i", 0.3146, 0.9594, 0.6359], ["H", "2i", 0.3777, 0.3892, 0.2754], ["H", "2i", 0.4631, 0.5828, 0.4486], ["H", "2i", 0.459, 0.9048, 0.1453], ["H", "2i", 0.4801, 0.6502, 0.0327], ["H", "2i", 0.4797, 0.1783, 0.3856], ["N", "2i", 0.0238, 0.4073, 0.708], ["N", "2i", 0.2704, 0.4594, 0.8492], ["F", "2i", 0.0523, 0.0833, 0.7303], ["F", "2i", 0.22, 0.2269, 0.5556], ["F", "2i", 0.2253, 0.017, 0.0836], ["F", "2i", 0.3175, 0.1997, 0.7718]], "relaxed_in": "r²SCAN+rVV10", "starting_structure": "a measured one from the Crystallography Open Database"}, "values": {"band_gap_eV": 2.89, "gap_type": "direct", "valence_top_at": "zone-boundary point k = (0, 0.5, 0)", "conduction_bottom_at": "zone-boundary point k = (0, 0.5, 0)", "least_direct_gap_eV": 2.89, "band_gap_with_spin_orbit_eV": 2.89}, "ground_state": {"method": "r²SCAN+rVV10", "program": "dft", "energy_above_hull_meV_per_atom": 308, "band_gap_eV": 2.25, "magnetic_order": "none"}, "notes_on_the_results": {"notes": ["Spin–orbit coupling doesn't change the gap in r²SCAN on this structure, and so is taken not to change HSE06's.", "The remaining notes are on the crystal's structure and ground state.", "Its volume ends 7% smaller than in the measured structure from which it began. The calculation leaves out thermal and zero-point expansion."]}, "run_times": {"this_property": ["HSE06 single point with band energies (66 atoms, 18 k-points, bands at 6 k-points): 54 s on 32 vCPUs (Intel Xeon).", "r²SCAN single point, 2 runs (66 atoms): 17 s (3×3×3 k-mesh) and 70 s (72 k-points) on 16 vCPUs (Intel Xeon).", "r²SCAN single point with band energies, 3 runs (66 atoms, 3×3×3 k-mesh): from 32 s (bands at 30 k-points) to 52 s (bands at 106 k-points) on 16 vCPUs (Intel Xeon), summing to 2.0 min.", "r²SCAN+SOC single point with band energies (66 atoms, 3×3×3 k-mesh, with a search for the band edges over many further k-points): 24 s on 16 vCPUs (AMD EPYC).", "Together these used 91 vCPU-minutes.", "Of these, the runs added for a study of the band edges with spin–orbit coupling (methods run: r²SCAN, r²SCAN+SOC) used 62 vCPU-minutes.", "A calculation may also rest on runs that weren't added for it."]}}